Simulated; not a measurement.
{"formula": "K2Ag2UTe4", "space_group": "C2/m", "property": "band gap", "method": {"name": "HSE06, without phonons or spin–orbit coupling", "program": "dft", "known_error": "We have no test on such magnets, and in our tests on four magnetic dioxides of actinides HSE06 missed the measured gap by 0.3 eV on average."}, "notes": ["Whether the gap is direct is judged in the zone of the magnetic cell, which is twice as large as the crystal's primitive cell and folds its bands.", "HSE06 with spin–orbit coupling isn't set up here for magnets.", "Spin–orbit coupling, which is left out, splits a partly filled f shell, and may change this gap markedly.", "The remaining notes are on the crystal's structure and ground state.", "A partly filled 5f shell has several states in r²SCAN, and a calculation can end in one that is up to 0.1 eV per atom above the lowest, with another gap and another ranking of the magnetic orders. In our tests, r²SCAN's volumes for metals with moments on uranium ran from 4% too small to 7% too large.", "DFT can miss strong correlation in the 5f bands of uranium, so the real states at the Fermi level may be quite different.", "The ground state's band edges weren't searched for again with spin–orbit coupling, so its gap with that may be too wide. The ground state's two gaps alone don't show whether spin–orbit coupling has inverted the bands.", "r²SCAN+rVV10 can give a metal moments that are too large, or that the real one lacks, and can choose the wrong order."], "caution": "The crystal's structure or ground state is in some doubt; see the notes after the results.", "structure": {"cell": {"a": 16.155, "b": 4.464, "c": 8.398, "beta": 110.56}, "sites": [["K", "4i", 0.1327, 0, 0.5735], ["Ag", "4i", 0.3147, 0, 0.0098], ["U", "2a", 0, 0, 0], ["Te", "4i", 0.1993, 0, 0.2077], ["Te", "4i", 0.4878, 0, 0.2456]], "relaxed_in": "r²SCAN+rVV10", "starting_structure": "a calculated one from the Alexandria database"}, "values": {"band_gap_eV": 1.13, "gap_type": "indirect", "least_direct_gap_eV": 1.3, "band_gap_with_spin_orbit_eV": null}, "ground_state": {"method": "r²SCAN+rVV10", "program": "dft", "energy_above_hull_meV_per_atom": 0, "band_gap_eV": 0.0, "band_gap_with_spin_orbit_eV": 0.24, "magnetic_order": "antiferromagnetic"}, "notes_on_the_results": {"notes": ["The structure was relaxed as a metal's, since r²SCAN+rVV10 leaves it no gap.", "The remaining notes are on the crystal's structure and ground state.", "The ground state's moments on uranium are the spins alone, without the orbital moments that spin–orbit coupling brings. The real moments on uranium, and their order, may be quite different, and in many such metals they vanish."]}, "run_times": {"this_property": ["HSE06 single point with band energies, 2 runs (18 atoms, 30 k-points, bands at 9 k-points, spin-polarised): 51 to 59 min each on 32 vCPUs (Intel Xeon).", "PBEsol+U single point, 2 runs (18 atoms, 6 k-points, spin-polarised): 28 s to 3.6 min each on 4 vCPUs (Intel Xeon).", "PBEsol+U search for the lowest filling of the orbitals (18 atoms, 6 k-points, spin-polarised, light settings): 1.8 min on 4 vCPUs (Intel Xeon).", "Together these used 59 vCPU-hours."]}}